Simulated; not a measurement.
{"formula": "Li2Fe4O3F8", "space_group": "P-1", "property": "magnetic ground state among collinear orders", "method": {"name": "r²SCAN+U (U = 2.5 eV on Fe)", "program": "dft", "known_error": "On oxides and halides with a U in our tests, it told rightly whether a magnet has a net moment or is an antiferromagnet in 158 of 184, missed measured ordered moments by 0.3 μB on average, and gave an order to 10 of 11 that really have none. Its competing phases and elements may have used any of our builds. Put on one zero, their energies agreed within 0.13 meV per atom in nine of ten, but about one magnetic run in fifty ended in another state."}, "notes": ["The moments are spins alone, and a site's is that within a sphere whose radius is about 0.4 of its atom's shortest bond.", "A label such as Fe1 counts that element's sites, in the structure's order.", "In our tests on five chlorides and bromides, the gap in r²SCAN with a U was up to 1.5 eV too narrow. We have tested no fluoride, whose gap may be several eV too narrow."], "caution": "Some of these results are doubtful; see the notes after them.", "structure": {"cell": {"a": 4.999, "b": 6.571, "c": 6.703, "alpha": 108.43, "beta": 105.02, "gamma": 97.42}, "sites": [["Li", "2i", 0.3266, 0.8278, 0.6069], ["Fe", "2i", 0.0845, 0.7537, 0.0284], ["Fe", "2i", 0.3559, 0.3841, 0.7564], ["O", "1a", 0, 0, 0], ["O", "2i", 0.2629, 0.4673, 0.05], ["F", "2i", 0.0469, 0.7954, 0.3398], ["F", "2i", 0.1987, 0.6459, 0.7468], ["F", "2i", 0.3835, 0.2868, 0.4723], ["F", "2i", 0.491, 0.1188, 0.7992]], "relaxed_in": "r²SCAN+U (U = 2.5 eV on Fe)", "starting_structure": "a calculated one from the Alexandria database"}, "values": {"magnetic_order": "antiferromagnetic", "kind_of_order_is_decided_in_this_method": true, "net_moment_μB_per_formula_unit": 0.0, "site_moments_μB": {"Fe1": [3.74, -3.74], "Fe2": [3.94, -3.94], "O2": [0.08, -0.08], "F3": [0.13, -0.13]}, "list_of_orders": [{"order": "the ground state's order (spins opposed in none of the Fe2–Fe2 pairs at 3.01 Å, all of the Fe1–Fe2 pairs at 3.11 Å, all at 3.16 Å, all of the Fe1–Fe1 pairs at 3.62 Å, all of the Fe1–Fe2 pairs at 3.80 Å and none of the Fe2–Fe2 pairs at 4.70 Å)", "energy_meV_per_magnetic_atom": -134}, {"order": "spins opposed in none of the Fe2–Fe2 pairs at 3.01 Å, all of the Fe1–Fe2 pairs at 3.11 Å, all at 3.16 Å, all of the Fe1–Fe1 pairs at 3.62 Å, all of the Fe1–Fe2 pairs at 3.80 Å and all of the Fe2–Fe2 pairs at 4.70 Å", "energy_meV_per_magnetic_atom": -134}, {"order": "spins opposed in none of the Fe2–Fe2 pairs at 3.01 Å, all of the Fe1–Fe2 pairs at 3.11 Å, none at 3.16 Å, all of the Fe1–Fe1 pairs at 3.62 Å, all of the Fe1–Fe2 pairs at 3.80 Å and all of the Fe2–Fe2 pairs at 4.70 Å", "energy_meV_per_magnetic_atom": -131}, {"order": "parallel spins", "energy_meV_per_magnetic_atom": 0}]}, "ground_state": {"method": "r²SCAN+U", "program": "dft", "energy_above_hull_meV_per_atom": 52}, "notes_on_the_results": {"notes": ["By their coarse meshes of k-points, the list's energies can be several meV off.", "Spins are parallel out to 2.99 Å, and opposed in all of the Fe1–Fe2 pairs at 3.12 Å and in all at 3.18 Å. The pairs that O bridges at over 140° are Fe–O–Fe at 3.56 Å (180°) and 3.74 Å (150°), all opposed.", "This is the lowest state found from 35 collinear starts. The list's distances and energies, per Fe, are from rougher runs with fewer k-points, on the structure relaxed from parallel spins. With the two compared states relaxed and with the full k-points, this state lies 145 meV per Fe below parallel spins. The list leaves out further states, from −131 up."]}}